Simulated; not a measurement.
{"film": "amorphous InGaZnO₄ of low density (4.75 g/cm³)", "defect": "none", "method": "Plane-wave PAW DFT in VASP 6.6.1, with the potentials In_d, Ga_d_GW, Zn, O and H, at 450 eV, in a periodic amorphous cell of about 72 metal atoms, made self-consistent at the one k-point (¼, ¼, ¼). Each run begins with a rough one in PBEsol, which in a charged cell gives a BRMIX warning, as it starts from neutral atoms. Every run is a single point at a structure that r²SCAN relaxed in our DFT code, in a cell that a learned potential had quenched. r²SCAN and LAK are meta-GGAs, and HSE06 is a screened hybrid. A quadrupole coupling, as NMR sees it, is C_Q = eQV_zz/h, where V_zz is the largest principal value in size of the electric field gradient at the nucleus, with the atoms at rest and no spin. η is that tensor's asymmetry, from 0 to 1, and near 1 the sign of C_Q means little. Q is 2.85783 for ²H, −25.58 for ¹⁷O, 772 for ¹¹⁵In, 107 for ⁷¹Ga and 122 for ⁶⁷Zn, in mb (Pyykkö, Mol. Phys. 116, 1328, 2018), the last good to 8%. The cores are frozen, so their polarisation is left out. Semicore r²SCAN frees the s and p shells under the metals' d shells, with their _sv_GW potentials at 520 eV. In, Ga and Zn count as bonded to O within 2.65, 2.35 and 2.5 Å, and to H within 2.45, 2.2 and 2.25, and H to O within 1.3.", "film's_making": "The film is modelled by 8 cubic, periodic and stoichiometric cells of 168 atoms, with no surface and no hydrogen of their own. A learned potential cooled each from a melt, at 10 K/ps from 1,900 to 700 K, in a swollen box that it then released, which left it less dense, with wider voids. r²SCAN relaxed the cells to zero pressure, though a cube keeps a shear stress of about 1 GPa, and aged them: it put a vacancy (neutral, and +2) or a proton at each O, or a hydride beside each metal atom, relaxed, undid that and relaxed again, and kept any form that was over 0.04 eV lower with no O–O or metal–metal bond. A wider search can still find lower ones. A sputtered or ALD film isn't made so, and its structure may differ.", "known_errors": "Against PySCF's r²SCAN with all electrons in 11 small molecules, the gradients at In, Ga and Zn were on average 10 to 12% too small with the usual potentials, and 2 to 4% with semicore ones, which free the next s and p shells. With either they were about 4% too small at O, and 3% too large at H. In four cells of amorphous InGaZnO₄, semicore potentials raised In's by 10%, Ga's by 9% and Zn's by 4%. No value here is corrected for that. In five defects' cells with the usual potentials, a cutoff of 600 eV or four k-points moved an element's in r²SCAN by under 1% on average. No larger cell was tried, and no second code has repeated a film.", "lab_check": "Against seven measured couplings of Zn, Ga and O in crystalline oxides and hydroxides, r²SCAN's median miss was 20%, which misses our bar of 15%, LAK's 20% and HSE06's 18%. r²SCAN's were 20 to 26% too small at three Ga, 43% at the one Zn, and up to 17% too large at three O. With semicore potentials, which we tried afterwards, its median miss was 18%. We found none at In or H, or in a film.", "series": "Quadrupole couplings: perfect cells of amorphous InGaZnO₄ of low density (4.75 g/cm³)", "cell": {"name": "cell 3", "atoms": "In24 Ga24 Zn24 O96", "side_Å": 13.65, "film's_density_g/cm³": 4.75}, "¹¹⁵In": {"columns": "the atom (and its neighbours), its shortest and longest bonds in Å, C_Q in MHz in r²SCAN, LAK, HSE06 and semicore r²SCAN, and η in r²SCAN", "rows": ["0 (4 O) 2.00 2.08 -233 -231 -249 -241 0.98", "1 (4 O) 2.03 2.25 385 377 408 425 0.65", "2 (6 O) 2.07 2.56 -238 -233 -252 -267 0.93", "3 (5 O) 2.09 2.21 172 168 181 198 0.52", "4 (5 O) 2.06 2.25 310 303 325 343 0.69", "5 (5 O) 2.12 2.18 -39 -38 -39 -52 0.38", "6 (5 O) 2.07 2.22 -205 -202 -221 -228 0.61", "7 (6 O) 2.02 2.57 -227 -227 -239 -241 0.41", "8 (6 O) 2.06 2.36 -201 -199 -213 -213 0.77", "9 (5 O) 2.05 2.24 -212 -210 -224 -229 0.63", "10 (5 O) 2.07 2.27 -220 -215 -231 -235 0.33", "11 (5 O) 2.08 2.27 -49 -48 -51 -60 0.58", "12 (6 O) 2.13 2.43 98 97 101 -106 0.94", "13 (5 O) 2.06 2.23 -170 -168 -180 -182 0.69", "14 (5 O) 2.09 2.13 175 175 188 215 0.31", "15 (5 O) 2.04 2.27 -140 -138 -146 -139 0.33", "16 (4 O) 2.02 2.12 266 265 283 302 0.93", "17 (5 O) 2.11 2.20 290 285 308 325 0.64", "18 (5 O) 2.07 2.19 229 226 241 253 0.89", "19 (5 O) 2.05 2.27 -175 -173 -187 -184 0.58", "20 (5 O) 2.05 2.24 143 140 153 155 0.69", "21 (5 O) 2.06 2.22 189 186 199 208 0.45", "22 (5 O) 2.02 2.38 -366 -362 -387 -385 0.26", "23 (5 O) 2.06 2.32 195 193 204 225 0.93"], "mean_size_of_C_Q_MHz": {"all": {"r²SCAN": 205, "LAK": 202, "HSE06": 217, "semicore r²SCAN": 225}, "the 3 with 4 O": {"r²SCAN": 295, "LAK": 291, "HSE06": 313, "semicore r²SCAN": 323}, "the 17 with 5 O": {"r²SCAN": 193, "LAK": 190, "HSE06": 204, "semicore r²SCAN": 213}, "the 4 with 6 O": {"r²SCAN": 191, "LAK": 189, "HSE06": 201, "semicore r²SCAN": 207}}}, "⁷¹Ga": {"columns": "the atom (and its neighbours), its shortest and longest bonds in Å, C_Q in MHz in r²SCAN, LAK, HSE06 and semicore r²SCAN, and η in r²SCAN", "rows": ["24 (4 O) 1.83 1.86 15.7 15.6 16.2 17.2 0.65", "25 (4 O) 1.80 1.88 -11.8 -11.8 -12.4 -13.3 0.15", "26 (4 O) 1.77 2.00 28.1 28.3 29.4 30.3 0.83", "27 (4 O) 1.84 1.91 21.0 20.9 21.8 23.2 0.36", "28 (4 O) 1.81 1.86 11.4 11.6 12.0 12.4 0.50", "29 (4 O) 1.83 1.90 -17.8 -17.8 -18.8 -19.5 0.43", "30 (4 O) 1.77 1.89 -22.3 -22.4 -23.5 -24.1 0.60", "31 (4 O) 1.81 1.91 23.8 23.8 24.8 25.5 0.47", "32 (4 O) 1.83 1.93 22.7 23.0 23.4 24.7 0.94", "33 (4 O) 1.84 1.86 -4.1 -4.2 -4.4 -4.6 0.50", "34 (4 O) 1.78 1.93 25.2 25.4 25.9 27.7 0.45", "35 (4 O) 1.78 1.86 -13.0 -13.1 -13.6 -14.1 0.28", "36 (4 O) 1.83 1.88 -9.4 -9.4 -9.9 -10.7 0.32", "37 (4 O) 1.83 1.87 -11.2 -11.2 -11.6 12.0 0.89", "38 (4 O) 1.80 1.89 24.2 24.2 24.9 26.4 0.47", "39 (4 O) 1.83 1.90 -17.6 -17.5 -18.3 -19.6 0.95", "40 (4 O) 1.81 1.88 -8.9 -8.9 -9.3 -9.6 0.95", "41 (4 O) 1.82 1.87 8.7 8.7 9.1 9.5 0.85", "42 (4 O) 1.80 1.94 26.4 26.5 27.6 28.7 0.22", "43 (4 O) 1.80 1.85 15.3 15.4 15.7 16.5 0.59", "44 (5 O) 1.88 2.03 -14.6 -14.7 -14.9 -15.7 0.66", "45 (4 O) 1.82 1.87 9.6 9.6 9.8 10.5 0.73", "46 (4 O) 1.82 1.84 -9.5 -9.6 -10.1 -10.3 0.70", "47 (4 O) 1.83 1.88 16.8 16.8 17.7 -18.5 0.97"], "mean_size_of_C_Q_MHz": {"all": {"r²SCAN": 16.2, "LAK": 16.3, "HSE06": 16.9, "semicore r²SCAN": 17.7}, "the 23 with 4 O": {"r²SCAN": 16.3, "LAK": 16.3, "HSE06": 17.0, "semicore r²SCAN": 17.8}}}, "⁶⁷Zn": {"columns": "the atom (and its neighbours), its shortest and longest bonds in Å, C_Q in MHz in r²SCAN, LAK, HSE06 and semicore r²SCAN, and η in r²SCAN", "rows": ["48 (4 O) 1.87 2.10 -31.8 -32.0 -33.6 -33.1 0.48", "49 (4 O) 1.92 2.10 21.7 22.2 22.4 21.8 0.33", "50 (4 O) 1.93 2.02 -16.1 -16.3 -16.8 -16.3 0.89", "51 (4 O) 1.95 2.07 18.7 19.0 19.1 19.3 0.87", "52 (4 O) 1.88 2.13 -32.3 -32.4 -34.2 -33.3 0.55", "53 (4 O) 1.89 2.08 -21.4 -21.6 -22.2 -21.9 0.95", "54 (4 O) 1.89 2.19 38.2 38.9 38.7 39.3 0.35", "55 (4 O) 1.91 2.32 34.8 35.4 35.5 35.9 0.51", "56 (4 O) 1.90 2.03 -24.8 -25.0 -26.2 -25.8 0.64", "57 (4 O) 1.97 2.02 11.0 11.1 11.2 12.0 0.21", "58 (4 O) 1.89 2.06 27.1 27.6 27.7 27.0 0.72", "59 (4 O) 1.84 2.46 -42.5 -42.6 -44.9 -44.4 0.92", "60 (4 O) 1.93 2.07 18.2 18.4 18.4 18.7 0.57", "61 (4 O) 1.87 2.11 -28.0 -28.1 -29.3 -29.0 0.45", "62 (3 O) 1.84 1.91 51.6 52.5 52.4 52.9 0.40", "63 (4 O) 1.91 1.99 21.9 22.2 22.4 22.9 0.91", "64 (5 O) 1.94 2.18 8.9 9.0 9.0 8.8 0.96", "65 (4 O) 1.92 2.02 -20.5 -20.7 -21.4 -21.1 0.74", "66 (4 O) 1.89 2.32 37.6 38.3 38.1 39.5 0.72", "67 (4 O) 1.95 2.03 9.7 9.9 10.0 9.7 0.32", "68 (4 O) 1.85 2.18 -35.0 -35.2 -37.2 -37.1 0.34", "69 (4 O) 1.90 2.00 26.7 26.9 27.0 27.0 0.34", "70 (4 O) 1.97 2.08 11.4 11.8 11.7 12.1 0.29", "71 (4 O) 1.94 2.04 19.9 20.3 20.5 20.5 0.94"], "mean_size_of_C_Q_MHz": {"all": {"r²SCAN": 25.4, "LAK": 25.7, "HSE06": 26.2, "semicore r²SCAN": 26.2}, "the 22 with 4 O": {"r²SCAN": 25.0, "LAK": 25.3, "HSE06": 25.8, "semicore r²SCAN": 25.8}}}, "¹⁷O": {"columns": "the atom (and its neighbours), its shortest and longest bonds in Å, C_Q in MHz in r²SCAN, LAK, HSE06 and semicore r²SCAN, and η in r²SCAN", "rows": ["72 (In2Ga) 1.84 2.13 5.12 4.76 5.33 5.12 0.36", "73 (GaZn3) 1.84 2.07 2.94 2.70 3.00 2.95 0.85", "74 (Ga2Zn) 1.80 1.95 5.75 5.30 5.96 5.76 0.14", "75 (InGaZn) 1.83 2.09 4.37 4.05 4.57 4.39 0.68", "76 (GaZn2) 1.77 1.90 4.75 4.33 4.93 4.75 0.55", "77 (In2Ga) 1.84 2.16 5.92 5.43 6.16 5.93 0.18", "78 (In2GaZn) 1.87 2.46 3.99 3.76 4.22 4.01 0.37", "79 (InGaZn) 1.84 2.09 4.62 4.31 4.82 4.62 0.28", "80 (In2GaZn) 1.89 2.19 -2.96 -2.84 -3.09 -2.97 0.56", "81 (InGa2) 1.84 2.25 5.24 4.92 5.46 5.25 0.37", "82 (In2Ga) 1.85 2.18 5.71 5.23 5.95 5.70 0.13", "83 (GaZn2) 1.82 1.98 -3.74 -3.43 -3.93 -3.76 0.93", "84 (Ga2Zn) 1.86 2.03 5.73 5.38 5.88 5.74 0.28", "85 (In2Zn2) 1.96 2.32 2.28 2.07 2.48 2.29 0.11", "86 (InGaZn) 1.80 2.13 5.78 5.43 5.95 5.78 0.23", "87 (In2Zn) 1.97 2.15 6.44 5.96 6.71 6.44 0.55", "88 (In3) 2.02 2.11 3.69 3.27 3.95 3.71 0.31", "89 (InGa2) 1.86 2.13 5.93 5.47 6.18 5.94 0.33", "90 (In2Zn2) 1.90 2.20 1.42 1.53 1.38 1.41 0.76", "91 (InGa2) 1.84 2.24 5.38 5.03 5.57 5.40 0.46", "92 (In2Ga) 1.86 2.11 4.95 4.35 5.26 4.95 0.12", "93 (In2GaZn) 1.94 2.32 1.94 1.91 1.93 1.92 0.42", "94 (In2Zn) 1.89 2.09 5.25 4.66 5.54 5.24 0.51", "95 (InGa2) 1.85 2.04 5.45 5.07 5.63 5.44 0.39", "96 (InGa2) 1.84 2.18 5.79 5.28 6.02 5.79 0.16", "97 (In4) 2.06 2.57 4.53 4.14 4.78 4.52 0.43", "98 (In2Ga) 1.93 2.10 5.48 5.04 5.69 5.48 0.27", "99 (In3) 2.06 2.12 4.15 3.86 4.25 4.15 0.47", "100 (In3) 2.06 2.15 4.13 3.72 4.38 4.12 0.42", "101 (Ga3) 1.83 1.93 4.86 4.52 5.07 4.86 0.15", "102 (InGaZn) 1.88 2.25 3.82 3.57 3.88 3.81 0.10", "103 (In2Zn) 1.95 2.06 5.40 4.93 5.63 5.39 0.37", "104 (InZn3) 1.87 2.24 3.96 3.58 4.15 3.95 0.74", "105 (InGa2) 1.84 2.14 4.35 3.98 4.56 4.35 0.22", "106 (Ga2Zn) 1.83 2.02 5.86 5.36 6.08 5.87 0.38", "107 (InGa2) 1.81 2.14 5.29 4.85 5.51 5.30 0.52", "108 (InGaZn2) 1.86 2.19 1.71 -1.72 1.82 1.73 0.99", "109 (InZn2) 1.87 2.05 5.14 4.66 5.33 5.14 0.10", "110 (Ga2Zn) 1.83 1.94 4.54 4.18 4.74 4.56 0.74", "111 (In2Ga) 1.82 2.24 4.74 4.24 5.00 4.75 0.92", "112 (InGa2) 1.83 2.27 5.00 4.55 5.22 5.01 0.41", "113 (InGaZn) 1.81 2.10 4.40 4.05 4.59 4.39 0.32", "114 (GaZn3) 1.85 2.18 -3.18 -3.06 -3.28 -3.19 0.81", "115 (InGaZn) 1.84 2.16 4.24 3.99 4.41 4.22 0.28", "116 (InGa2) 1.85 2.13 5.12 4.64 5.35 5.11 0.47", "117 (InGaZn) 1.87 2.14 4.91 4.51 5.11 4.89 0.53", "118 (In2Zn2) 1.99 2.31 2.29 2.24 2.39 2.29 0.75", "119 (InZn3) 1.95 2.06 -2.58 -2.33 -2.78 -2.59 0.54", "120 (InGa2Zn) 1.89 2.27 -3.28 -3.18 -3.38 -3.28 0.88", "121 (In2GaZn) 1.86 2.56 -3.05 -2.85 -3.24 -3.06 0.94", "122 (In2Zn) 1.91 2.18 -3.24 -2.98 -3.44 -3.24 0.93", "123 (In3) 2.02 2.12 3.73 3.41 3.89 3.73 0.66", "124 (In2Zn) 1.98 2.12 -3.10 -2.88 -3.32 -3.10 0.87", "125 (In3) 2.12 2.38 5.68 5.13 5.99 5.67 0.35", "126 (InGa2) 1.82 2.09 3.82 3.47 3.97 3.83 0.44", "127 (InGa2) 1.87 2.14 6.15 5.68 6.40 6.15 0.36", "128 (InGaZn) 1.78 2.07 4.74 4.36 4.98 4.75 0.96", "129 (In2Ga) 1.85 2.30 4.82 4.49 5.05 4.83 0.76", "130 (In2Zn2) 1.97 2.34 -2.92 -2.76 -3.05 -2.89 0.41", "131 (In3Zn) 2.08 2.27 1.86 1.73 2.03 1.87 0.74", "132 (In2Ga) 1.85 2.12 4.84 4.44 5.05 4.85 0.47", "133 (Ga2Zn) 1.83 1.90 4.48 4.10 4.65 4.50 0.31", "134 (In3Zn) 2.10 2.43 2.96 2.79 3.15 2.95 0.08", "135 (In2Ga) 1.84 2.10 4.56 4.16 4.76 4.56 0.49", "136 (GaZn3) 1.81 2.32 3.21 2.90 3.33 3.20 0.51", "137 (InGaZn2) 1.90 2.22 1.99 1.85 2.06 1.99 0.45", "138 (InGaZn) 1.82 2.05 4.95 4.41 5.22 4.96 0.63", "139 (Zn4) 1.84 2.08 2.38 2.24 2.44 2.38 0.82", "140 (InGa2) 1.85 2.16 4.94 4.54 5.16 4.96 0.68", "141 (InGaZn) 1.80 2.07 5.72 5.20 5.98 5.72 0.45", "142 (GaZn2) 1.81 1.99 5.63 5.25 5.78 5.64 0.27", "143 (InGaZn) 1.77 2.14 4.09 3.70 4.29 4.09 0.72", "144 (InZn3) 2.00 2.20 4.55 4.22 4.73 4.56 0.65", "145 (In2GaZn) 1.92 2.36 3.44 3.17 3.64 3.43 0.58", "146 (InZn2) 1.85 2.07 4.87 4.51 5.07 4.86 0.54", "147 (Ga2Zn) 1.82 1.99 4.92 4.59 5.07 4.92 0.33", "148 (In2Ga2) 1.88 2.27 2.54 2.50 2.55 2.55 0.64", "149 (InGa2) 1.82 2.09 5.26 4.80 5.52 5.27 0.71", "150 (InGa2) 1.83 2.16 5.93 5.48 6.16 5.95 0.37", "151 (InGaZn) 1.83 2.15 4.10 3.81 4.27 4.10 0.36", "152 (InGaZn2) 1.84 2.30 -1.57 1.55 -1.62 -1.57 0.99", "153 (InZn2) 1.90 2.08 3.98 3.86 4.00 3.95 0.08", "154 (Ga2Zn) 1.83 2.00 5.82 5.32 5.99 5.81 0.22", "155 (Ga2Zn) 1.86 1.91 4.60 4.28 4.76 4.62 0.70", "156 (Ga2Zn) 1.80 2.06 -4.09 -3.73 -4.32 -4.12 0.94", "157 (In3Zn) 1.95 2.25 2.76 2.65 2.75 2.72 0.58", "158 (InZn3) 1.93 2.19 -2.67 -2.40 -2.85 -2.68 0.84", "159 (InZn2) 1.84 2.07 4.70 4.34 4.87 4.70 0.38", "160 (In2Zn) 1.93 2.18 -4.19 -3.81 -4.46 -4.19 0.99", "161 (Ga2Zn) 1.83 1.99 5.29 4.97 5.41 5.29 0.19", "162 (InGa2) 1.86 2.23 5.74 5.31 5.99 5.76 0.21", "163 (In2Zn) 1.94 2.11 5.12 -4.80 -5.39 -5.10 1.00", "164 (GaZn2) 1.83 1.97 5.29 4.93 5.44 5.29 0.25", "165 (Ga2Zn) 1.81 1.98 5.59 5.14 5.77 5.59 0.62", "166 (InGaZn) 1.78 2.05 4.72 4.40 4.89 4.73 0.72", "167 (InGaZn) 1.83 2.04 5.02 4.68 5.18 5.01 0.32"], "mean_size_of_C_Q_MHz": {"all": {"r²SCAN": 4.35, "LAK": 4.02, "HSE06": 4.53, "semicore r²SCAN": 4.35}, "the 70 with 3 metals": {"r²SCAN": 4.93, "LAK": 4.53, "HSE06": 5.13, "semicore r²SCAN": 4.93}, "the 26 with 4 metals": {"r²SCAN": 2.81, "LAK": 2.64, "HSE06": 2.93, "semicore r²SCAN": 2.81}}}, "run_times": ["r²SCAN ground state, with core levels and field gradients, in VASP (168 atoms): 928 s on 16 vCPUs (Intel Xeon).", "LAK ground state, with core levels and field gradients, in VASP (168 atoms): 839 s on 16 vCPUs (Intel Xeon).", "HSE06 ground state, with core levels and field gradients, in VASP (168 atoms): 2,593 s on 16 vCPUs (AMD EPYC).", "semicore r²SCAN ground state, with core levels and field gradients, in VASP (168 atoms): 3,478 s on 16 vCPUs (AMD EPYC)."]}